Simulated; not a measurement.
{"conductor": "Ru (hcp)", "space_group": "P6_3/mmc (194)", "shape": "a free-standing (10-10) film with both faces ending in Ru that, as cut, lies 0.78 Å above the next layer", "atoms_in_the_bare_cut's_repeat": "Ru10", "cover_on_the_upper_face": "H", "nominal_thickness_nm_at_r²SCAN's_lattice": 1.17, "series": ["The (10-10) films of Ru (hcp) with both faces ending in Ru that, as cut, lies 0.78 Å above the next layer, with H on the upper face", "Covers on the 1.17 nm (10-10) film of Ru (hcp) with both faces ending in Ru that, as cut, lies 0.78 Å above the next layer"], "about": "The ballistic conductance counts the channels that are open along the current, with the atoms at rest. It's the most that this perfect periodic structure could pass, with ideal contacts, and isn't a resistivity: a real line conducts far less once it's longer than a mean free path, and roughness can scatter its surface's states most.", "method": "Plane-wave PAW DFT in VASP, in r²SCAN, PBEsol and RPBE, at 450 eV, with the datasets H and Ru_pv, about 13 Å of vacuum and no dipole correction. The structure is r²SCAN's, and in PBEsol and RPBE it's scaled evenly to that method's own bulk volume, without being relaxed again. The self-consistent run, which gives the work function, has a Gaussian smearing of 0.06 eV, and k-points that span 60 Å or more. In its fixed potential we took the bands and their slopes at 187 k-points in r²SCAN. Our own script then continued each level linearly across its cell of that mesh, found the chemical potential at 300 K, and averaged the number of open channels over the electrons' energies. The bulk's values are calculated likewise, along the same direction. The nominal thickness is that of a layer that holds the conductor's atoms at the bulk's mean volume for an atom. The adsorption energy is over the bare film and half of a molecule of H2, at 0 K and with no zero-point energy, so a negative one binds. 1 fΩ m² is 10⁻¹⁵ Ω m², and one quantum is 77.5 µS.", "structure_found_by": "It's a flat cut through the crystal. It keeps r²SCAN's bulk lattice along its plane, in the shortest repeat. PBEsol relaxed all its atoms, both as cut and from a shaken start with no symmetry. The shaken one ended no lower, to within 5 meV, so r²SCAN then relaxed the other. Longer repeats and other packings weren't searched, so it needn't be the lowest form, and a real film might reconstruct or break up. One H atom in each repeat was then set on the upper face at 6 places in turn, and the whole film was shaken and relaxed in PBEsol. Those ended up to 0.09 eV apart, and r²SCAN relaxed the lowest, in any symmetry that it nearly had and that cost it no energy. It did the same for the next that was over 0.02 eV higher, and this is the lower of the two. Other coverages, other orders and starts beneath the face weren't tried. The cover has one atom in each repeat of the bare film, or 8.7 per nm². It's perfectly ordered, so it changes the bands but scatters nothing. Its atoms lie 2.7 Å apart, in rows that are 4.3 Å apart and run at 0° to [1-210] and 90° to [0001]. r²SCAN's relaxation has 0.1 eV of smearing, and k-points that span 40 Å or more. With those it also tried a start with parallel moments and one with mixed signs. The cell is 0.024 eV lower with moments, so it was relaxed again with them, and the other methods start from those. Each method's final run also started from larger moments, whose state is taken, with no further relaxation, if it's over 3 meV lower. Another magnetic order may be lower still. The bare film, with which it's compared, is magnetic.", "tests": "Our sums gave free electrons' exact conductance within 1% in one, two and three dimensions, but they can miscount at a node or a small gap, usually upwards, unless the mesh there is very fine. Several metals' bulk conductances are within about 1% of those that a second code, our DFT code, gave by another method, and CoSi's and CuAl2's within 3%. A finer mesh moved most tested bulks' by at most about 1%. In seven films, of Cu, Ru, Mo, NiAl, MoP, CoSi and NbAs, a cutoff of 600 eV, 5 Å more vacuum, denser k-points or a finer mesh for the bands moved r²SCAN's conductance by at most 1.1%, its excess energy by 0.4% and its work function by 0.03 eV (0.7%). ", "lab_check": "The conductance hasn't been checked against measurements. The work functions missed our check, on 24 clean faces of ten elements, in films of 1.5 nm or more, against Derry, Kern and Worth's recommended values (as arXiv:1902.07811 quotes them). On average r²SCAN's were 0.28 eV (5.9%) off, PBEsol's 0.20 eV (4.2%) and RPBE's 0.41 eV (8.7%), mostly too low, where our mark was 5%. Their changes between faces were 38 to 43% off, against a mark of 35%, though about 89% had the right sign.", "doubts": ["Some of these results are doubtful; see the notes after them."], "results": {"r²SCAN": {"ballistic_conductance_along": {"[1-210]": {"in_quanta_of_2e2_over_h_per_nm_of_width": 18.4, "per_area_of_the_cross_section_per_fOhm_m2": 1.22, "the_bulk's_per_fOhm_m2": 1.46, "over_the_bulk's": 0.836, "over_the_bare_film's": 0.886, "quanta_with_the_chemical_potential_shifted_by_eV": {"-0.2": 19.1, "-0.1": 19.0, "+0.1": 19.4, "+0.2": 19.4}, "percent_in_the_up_spin": 53, "conductivity_over_the_bulk's_if_all_states_had_one_lifetime": 0.635}, "[0001]": {"in_quanta_of_2e2_over_h_per_nm_of_width": 13.6, "per_area_of_the_cross_section_per_fOhm_m2": 0.898, "the_bulk's_per_fOhm_m2": 1.68, "over_the_bulk's": 0.535, "over_the_bare_film's": 0.837, "quanta_with_the_chemical_potential_shifted_by_eV": {"-0.2": 14.4, "-0.1": 14.9, "+0.1": 13.6, "+0.2": 14.5}, "percent_in_the_up_spin": 49, "conductivity_over_the_bulk's_if_all_states_had_one_lifetime": 0.306}}, "density_of_states_at_the_chemical_potential_per_eV_and_atom_of_the_conductor": 0.891, "the_bulk's_density_of_states": 0.771, "mean_of_the_two_faces'_work_functions_eV": 4.98, "adsorption_energy_eV_per_atom": -0.62, "moments_in_the_atoms'_spheres_muB": {"least": -0.23, "most": 0.46, "sum": 0.09}}, "PBEsol": {"lengths_scaled_by": 0.9942, "ballistic_conductance_along": {"[1-210]": {"in_quanta_of_2e2_over_h_per_nm_of_width": 19.1, "per_area_of_the_cross_section_per_fOhm_m2": 1.27, "the_bulk's_per_fOhm_m2": 1.47, "over_the_bulk's": 0.865, "over_the_bare_film's": 0.909, "quanta_with_the_chemical_potential_shifted_by_eV": {"-0.2": 19.6, "-0.1": 19.9, "+0.1": 19.4, "+0.2": 19.5}, "percent_in_the_up_spin": 50, "conductivity_over_the_bulk's_if_all_states_had_one_lifetime": 0.595}, "[0001]": {"in_quanta_of_2e2_over_h_per_nm_of_width": 14.5, "per_area_of_the_cross_section_per_fOhm_m2": 0.963, "the_bulk's_per_fOhm_m2": 1.69, "over_the_bulk's": 0.569, "over_the_bare_film's": 0.843, "quanta_with_the_chemical_potential_shifted_by_eV": {"-0.2": 13.9, "-0.1": 15.2, "+0.1": 14.4, "+0.2": 14.9}, "percent_in_the_up_spin": 52, "conductivity_over_the_bulk's_if_all_states_had_one_lifetime": 0.314}}, "density_of_states_at_the_chemical_potential_per_eV_and_atom_of_the_conductor": 1.11, "the_bulk's_density_of_states": 0.777, "mean_of_the_two_faces'_work_functions_eV": 5.08, "adsorption_energy_eV_per_atom": -0.77, "moments_in_the_atoms'_spheres_muB": {"least": -0.01, "most": 0.15, "sum": 0.16}}, "RPBE": {"lengths_scaled_by": 1.0099, "ballistic_conductance_along": {"[1-210]": {"in_quanta_of_2e2_over_h_per_nm_of_width": 18.5, "per_area_of_the_cross_section_per_fOhm_m2": 1.21, "the_bulk's_per_fOhm_m2": 1.43, "over_the_bulk's": 0.842, "over_the_bare_film's": 0.903, "quanta_with_the_chemical_potential_shifted_by_eV": {"-0.2": 19.3, "-0.1": 19.5, "+0.1": 19.0, "+0.2": 19.0}, "percent_in_the_up_spin": 51, "conductivity_over_the_bulk's_if_all_states_had_one_lifetime": 0.587}, "[0001]": {"in_quanta_of_2e2_over_h_per_nm_of_width": 14.2, "per_area_of_the_cross_section_per_fOhm_m2": 0.93, "the_bulk's_per_fOhm_m2": 1.65, "over_the_bulk's": 0.564, "over_the_bare_film's": 0.851, "quanta_with_the_chemical_potential_shifted_by_eV": {"-0.2": 13.9, "-0.1": 14.9, "+0.1": 13.8, "+0.2": 14.7}, "percent_in_the_up_spin": 51, "conductivity_over_the_bulk's_if_all_states_had_one_lifetime": 0.308}}, "density_of_states_at_the_chemical_potential_per_eV_and_atom_of_the_conductor": 1.14, "the_bulk's_density_of_states": 0.845, "mean_of_the_two_faces'_work_functions_eV": 4.83, "adsorption_energy_eV_per_atom": -0.45, "moments_in_the_atoms'_spheres_muB": {"least": -0.03, "most": 0.26, "sum": 0.25}}}, "agreement_on_the_conductance_per_area": {"[1-210]": {"range_across_methods_as_percent_of_their_mean": 5, "it_is": "below the bulk's in every method"}, "[0001]": {"range_across_methods_as_percent_of_their_mean": 7, "it_is": "below the bulk's in every method"}}, "inside_the_film": {"about": "In r²SCAN. The shares of the conductance along [1-210] weigh each state by its projections on the atoms' spheres, which favour d orbitals.", "layers": 10, "spacings_of_the_top_layers_in_the_bulk_and_here_A": [[0.782, 0.74], [1.564, 1.551], [0.782, 0.752]], "the_cover": {"atoms_per_nm2": 8.7, "height_over_the_conductor's_highest_atom_A": 0.97, "bonds_within_1.25_times_its_shortest_A": {"Ru": [1.82, 1.82, 2.23]}, "percent_of_the_conductance": 0.2}, "percent_of_the_conductance_by_layer_from_the_top": [["Ru", 13.9], ["Ru", 12.1], ["Ru", 9.3], ["Ru", 7.5], ["Ru", 8.7], ["Ru", 8.6], ["Ru", 8.0], ["Ru", 9.6], ["Ru", 10.7], ["Ru", 11.4]]}, "structure_in_r²SCAN": {"repeat_A": [[2.7086, 0.0, 0.0], [0.0, 4.2646, 0.0]], "currents'_directions": {"[1-210]": [1.0, 0.0, 0.0], "[0001]": [0.0, 1.0, 0.0]}, "atoms_A": [["Ru", 1.274, 5.338, 7.645], ["Ru", -0.08, 3.202, 8.329], ["Ru", -0.08, 5.335, 9.873], ["Ru", 1.274, 3.206, 10.645], ["Ru", 1.274, 5.336, 12.229], ["Ru", -0.08, 3.198, 13.009], ["Ru", -0.08, 5.331, 14.593], ["Ru", 1.274, 3.203, 15.344], ["Ru", 1.274, 5.318, 16.895], ["Ru", -0.08, 3.213, 17.635], ["H", 1.274, 2.481, 18.607]], "their_moments_muB": [0.45, 0.01, 0.02, 0.01, -0.02, 0.02, 0.01, -0.04, -0.1, -0.25, 0.0]}, "notes_on_the_results": {"doubts": ["It has moments in r²SCAN, unlike the bulk in these runs. r²SCAN tends to overestimate a metal's moments, so they may be too large or spurious.", "The methods differ by over half on the largest moment, which is part of their spread."]}, "run_times": ["r²SCAN relaxation of a bulk crystal, in VASP, 2 runs (2 atoms): 24 to 67 s each on 16 vCPUs (AMD EPYC).", "r²SCAN bands of a bulk crystal, in VASP (2 atoms): 178 s on 16 vCPUs (AMD EPYC).", "PBEsol relaxation of a bulk crystal, in VASP, 2 runs (2 atoms): 9 to 29 s each on 16 vCPUs (AMD EPYC).", "PBEsol bands of a bulk crystal, in VASP (2 atoms): 74 s on 16 vCPUs (AMD EPYC).", "RPBE relaxation of a bulk crystal, in VASP, 2 runs (2 atoms): 18 to 44 s each on 16 vCPUs (AMD EPYC, Intel Xeon).", "RPBE bands of a bulk crystal, in VASP (2 atoms): 67 s on 16 vCPUs (AMD EPYC).", "PBEsol relaxation of a film, in VASP, 10 runs (10 to 11 atoms): 92 to 1,854 s each on 16 vCPUs (AMD EPYC, Intel Xeon).", "r²SCAN relaxation of a film, in VASP, 6 runs (10 to 11 atoms): 738 to 1,423 s each on 16 vCPUs (AMD EPYC, Intel Xeon).", "r²SCAN single point of a film, in VASP, 9 runs (10 to 11 atoms): 565 to 2,351 s each on 16 vCPUs (AMD EPYC, Intel Xeon).", "r²SCAN bands of a film, in VASP, 2 runs (10 to 11 atoms): 3,198 to 3,287 s each on 16 vCPUs (AMD EPYC).", "r²SCAN single point of a bulk crystal, in VASP (2 atoms): 294 s on 16 vCPUs (AMD EPYC).", "PBEsol bands of a film, in VASP, 2 runs (10 to 11 atoms): 1,174 to 1,642 s each on 16 vCPUs (Intel Xeon).", "PBEsol single point of a film, in VASP, 3 runs (10 to 11 atoms): 499 to 718 s each on 16 vCPUs (AMD EPYC, Intel Xeon).", "PBEsol single point of a bulk crystal, in VASP (2 atoms): 55 s on 16 vCPUs (AMD EPYC).", "RPBE bands of a film, in VASP, 2 runs (10 to 11 atoms): 1,392 to 3,024 s each on 16 vCPUs (AMD EPYC, Intel Xeon).", "RPBE single point of a film, in VASP, 3 runs (10 to 11 atoms): 476 to 846 s each on 16 vCPUs (AMD EPYC).", "RPBE single point of a bulk crystal, in VASP (2 atoms): 94 s on 16 vCPUs (AMD EPYC).", "PBEsol relaxation of a film, in VASP, which ended unfinished (11 atoms): 2,255 s on 16 vCPUs (AMD EPYC).", "r²SCAN relaxation of a molecule, in VASP, 2 runs (2 atoms): 26 to 31 s each on 16 vCPUs (AMD EPYC).", "r²SCAN single point of a molecule, in VASP (2 atoms): 12 s on 16 vCPUs (AMD EPYC).", "PBEsol relaxation of a molecule, in VASP, 2 runs (2 atoms): 6 to 11 s each on 16 vCPUs (AMD EPYC, Intel Xeon).", "PBEsol single point of a molecule, in VASP (2 atoms): 7 s on 16 vCPUs (AMD EPYC).", "RPBE relaxation of a molecule, in VASP, 2 runs (2 atoms): 6 to 25 s each on 16 vCPUs (AMD EPYC).", "RPBE single point of a molecule, in VASP (2 atoms): 8 s on 16 vCPUs (AMD EPYC)."]}